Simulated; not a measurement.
{"film": "organosilicate glass (SiCOH) with CH₂ as a quarter of its bridges", "guest": "Ni", "method": "Plane-wave PAW DFT in our DFT code, at Γ, in fixed periodic cells with one added atom of the guest. Many starts were proposed by a learned potential, and r²SCAN found every structure here, with a cutoff of 330 eV, coarse grids and a held total spin. Energies are single points at those structures, with a free spin and the program's search for lower electronic states, in r²SCAN, r²SCAN+rVV10 and PBEsol at 570 eV, and in HSE06 and DD-PBE0 at 510 eV. (The cutoffs are smooth, and the program's warnings quote their upper ends, 10% higher.) Another method may prefer another site, spin or path than r²SCAN's. DD-PBE0 is PBE0 with 1/ε∞ of exact exchange, here 0.44. A full shell with a wide gap was tested for a magnetic state only in r²SCAN. There is no spin–orbit coupling, and no thermal or zero-point term. A cell's highest filled and lowest empty Kohn–Sham levels are given where they lie at the guest, shifted for its images, which can put them outside the gap.", "cells": "The film is modelled by 5 periodic cells, with no surface, which were chosen from 12 for a low energy and a wide gap. Each was built from chosen groups, with no dangling bond, by Wooten, Winer and Weaire's bond switching on our own rough springs, at a chosen 1.75 g/cm³, so its chemistry is assumed, and a deposited film has more defects. The learned potential PET-MAD-S 1.6 then relaxed each, with or without a brief anneal, and kept whichever of 50 or more local disturbances lowered it, and r²SCAN+rVV10 relaxed it to zero stress. This record uses 3 of them.", "check_against_measurements": "We found no measured energy of solution or charge level to check these against. Ten ions' bonds in silica, two silicate glasses and As₂Se₃ were a mean of 3.7% from those in X-ray absorption, and mostly too long, which missed our mark of 3%. The measured ions have compensating charges nearby, which these lack, and six are in a glass of another composition.", "known_errors": "Cells scatter by a median 0.14 eV, and in 10 trials another seed's first search moved the stablest energy by a mean of 0.15 eV (each about 6% of a typical one), and at worst by 0.65 eV. In cells four times as large, 9 energies at charge +1 moved by a mean of 0.02 eV (about 1%), 16 at +2 by 0.10 eV (2%), and 10 at higher charges by 0.25 eV (5%), and at worst by 0.53 eV. About a tenth of charged sites have a potential that is centred away from the guest, and can be further off. VASP's r²SCAN, at the same structures, differed from 21 energies of solution by a mean of 0.04 eV (1.5%). A search twice as hard found a site over 0.1 eV lower for 16 of 81 charges, and ended that much higher for 3. Real films have rarer and deeper sites, and other defects, than a few small cells do, and their density may differ.", "film_alone": {"atoms_in_a_cell": {"Si": 32, "C": 16, "O": 48, "H": 32}, "density_g_per_cm3": 1.85, "r²SCAN_permittivity_at_Γ_as_a_median_of_three_cells": {"static": 3.51, "optical": 2.25}, "gap_at_Γ_eV": {"r²SCAN": 5.6, "r²SCAN+rVV10": 5.43, "PBEsol": 5.04, "HSE06": 6.34, "DD-PBE0": 8.67}}, "definitions": "An energy of solution is that of moving one atom from its own crystal (ferromagnetic fcc Ni, relaxed in each semilocal method on a dense mesh), or from the vacuum, to the lowest site found in a cell. Any electrons go to or from the middle of that method's gap. A real contact sets another Fermi level, and each eV higher adds the charge × 1 eV, so a negative energy needn't mean that the metal dissolves. A charge is the whole cell's, and needn't be the guest's oxidation state. Its images are corrected by Kumagai and Oba's scheme. Charges from −1 to +3 were tried. A learned potential relaxed over 100 starts in a cell, in its voids and its bonds, and at each charge r²SCAN relaxed the lowest few and some others. The guest replaces no atom, so a slow reaction with the film could end lower. A charge has values only if r²SCAN leaves no loose electron, hole or spin in the film in at least half of the cells, though the film's own bonds may take up or give a pair of electrons. A level under 0 or over the gap lies in a band. Two of the film's atoms count as bonded up to 0.33 Å over their covalent radii's sum, unless both are Si, Ge, B or P and they share two or more N, O or C neighbours. A bond is listed as broken or made only if their distance also changes by over 0.5 Å, and a metal's contacts with metals, Si or Ge aren't listed.", "stablest_charge_at_mid-gap": {"r²SCAN": "0", "r²SCAN+rVV10": "0", "PBEsol": "0", "HSE06": "+1", "DD-PBE0": "+1"}, "its_mean_energy_of_solution_eV": {"from_its_crystal": {"r²SCAN": 2.82, "r²SCAN+rVV10": 2.81, "PBEsol": 2.86}, "from_the_free_atom": {"r²SCAN": -1.77, "r²SCAN+rVV10": -2.04, "PBEsol": -2.6, "HSE06": -1.51, "DD-PBE0": -1.42}}, "references'_moments_μB": {"the_free_atom": 2.0, "an_atom_of_its_crystal": {"r²SCAN": 0.7, "r²SCAN+rVV10": 0.7, "PBEsol": 0.6}}, "mean_charge_levels_over_the_valence_edge_eV": {"r²SCAN": {"+2/+1": 0.45, "+1/0": 2.68, "0/−1": 4.03}, "r²SCAN+rVV10": {"+2/+1": 0.47, "+1/0": 2.67, "0/−1": 4.04}, "PBEsol": {"+2/+1": -0.12, "+1/0": 1.93, "0/−1": 4.24}, "HSE06": {"+2/+1": 0.93, "+1/0": 3.84, "0/−1": 4.23}, "DD-PBE0": {"+2/+1": 2.64, "+1/−1": 5.54}}, "methods_agree_on": {"the_stablest_charge": false, "the_sign_from_its_crystal": true, "the_sign_from_the_free_atom": true}, "by_charge": {"−1": {"mean_from_its_crystal_eV": {"r²SCAN": 4.06, "r²SCAN+rVV10": 4.14, "PBEsol": 4.58}, "mean_from_the_free_atom_eV": {"r²SCAN": -0.53, "r²SCAN+rVV10": -0.71, "PBEsol": -0.88, "HSE06": 0.21, "DD-PBE0": 0.98}, "r²SCAN_lowest_sites": {"cell 1": {"from_its_crystal_eV": 4.06, "charge_correction_in_that_eV": 0.46, "film's_bonds_changed": {"broken": {"C–H": 1}}, "neighbours_Å": "H 1.51, C 1.98", "guest's_Bader_charge_e": 0.28, "cell's_moment_μB": 1.0, "guest's_Hirshfeld_moment_μB": 1.04, "highest_filled_level": {"over_the_film's_valence_edge_eV": 4.27, "share_on_the_guest": 0.82}, "lowest_empty_level": {"over_the_film's_valence_edge_eV": 5.59, "share_on_the_guest": 0.94}, "atoms_within_3.6_Å_of_the_guest_xyz": "H -1.36 -0.64 0.09; C 1.78 0.86 0.11; H 2.32 0.22 0.83; Si 1.21 2.33 1.00; H 1.18 -0.86 2.63; H 0.11 -2.65 -1.48; O -0.10 3.03 0.33; H -2.32 -1.02 -1.88; O 0.84 2.00 2.57; Si 2.97 1.16 -1.21; H -0.55 2.32 -2.49; H -0.02 -3.46 0.07"}, "cell 2": {"charge_correction_in_that_eV": 0.42, "film's_bonds_changed": {"broken": {"C–H": 1}, "made": {"Si–H": 1}}, "neighbours_Å": "H 1.59, C 1.98, O 2.26", "guest's_Bader_charge_e": 0.47, "cell's_moment_μB": 1.0, "guest's_Hirshfeld_moment_μB": 0.92, "highest_filled_level": {"over_the_film's_valence_edge_eV": 4.21, "share_on_the_guest": 0.88}, "lowest_empty_level": {"over_the_film's_valence_edge_eV": 5.7, "share_on_the_guest": 0.82}}, "cell 3": {"charge_correction_in_that_eV": 0.45, "film's_bonds_changed": {"broken": {"C–H": 1}}, "neighbours_Å": "H 1.52, C 1.95", "guest's_Bader_charge_e": 0.29, "cell's_moment_μB": 1.0, "guest's_Hirshfeld_moment_μB": 1.05, "highest_filled_level": {"over_the_film's_valence_edge_eV": 4.24, "share_on_the_guest": 0.81}, "lowest_empty_level": {"over_the_film's_valence_edge_eV": 5.57, "share_on_the_guest": 0.94}}}}, "0": {"mean_from_its_crystal_eV": {"r²SCAN": 2.82, "r²SCAN+rVV10": 2.81, "PBEsol": 2.86}, "mean_from_the_free_atom_eV": {"r²SCAN": -1.77, "r²SCAN+rVV10": -2.04, "PBEsol": -2.6, "HSE06": -0.85, "DD-PBE0": 0.06}, "r²SCAN_lowest_sites": {"cell 1": {"from_its_crystal_eV": 2.84, "film's_bonds_changed": {"broken": {"C–H": 1}}, "guest's_Bader_charge_e": 0.57, "cell's_moment_μB": 0, "highest_filled_level": {"over_the_film's_valence_edge_eV": 2.82, "share_on_the_guest": 0.89}, "lowest_empty_level": {"over_the_film's_valence_edge_eV": 5.27, "share_on_the_guest": 0.41}, "atoms_within_3.6_Å_of_the_guest_xyz": "H -0.40 -1.30 -0.42; C 1.23 0.00 -1.43; O -1.03 0.14 1.60; O 0.88 1.86 0.55; Si 2.07 1.34 -0.55; H 1.86 -0.89 -1.50; Si 0.16 0.04 -2.88; Si 0.01 -0.09 2.90; O 1.56 -0.11 2.46; O -1.17 0.99 -2.69; Si -2.67 0.32 1.73; O -3.27 0.20 0.23"}, "cell 2": {"film's_bonds_changed": {"broken": {"C–H": 1}}, "neighbours_Å": "H 1.43, C 1.94, O 2.05, O 2.10", "guest's_Bader_charge_e": 0.55, "cell's_moment_μB": 0, "highest_filled_level": {"over_the_film's_valence_edge_eV": 2.41, "share_on_the_guest": 0.9}, "lowest_empty_level": {"over_the_film's_valence_edge_eV": 4.72, "share_on_the_guest": 0.46}}, "cell 3": {"film's_bonds_changed": {"broken": {"Si–C": 1}}, "neighbours_Å": "C 1.91, O 2.09, Si 2.11, O 2.15", "guest's_Bader_charge_e": -0.11, "cell's_moment_μB": 0, "highest_filled_level": {"over_the_film's_valence_edge_eV": 2.36, "share_on_the_guest": 0.9}, "atoms_within_3.6_Å_of_the_guest_xyz": "C 1.79 0.66 -0.03; O -2.00 -0.61 -0.07; Si -0.43 2.02 0.45; O 1.05 -1.87 0.20; H 2.05 0.67 -1.10; Si 2.25 -0.89 0.79; H 2.14 1.58 0.43; Si -2.56 0.37 1.17; O -2.04 1.87 0.93; O -1.03 -2.90 -0.92; O 0.34 2.71 1.75; Si -2.39 -2.18 -0.43; O -2.05 -0.25 2.55; Si 0.45 -3.27 -0.36; H -0.86 2.69 -1.81; C -0.42 3.23 -0.96; O 2.29 -0.83 2.42"}}}, "+2": {"mean_from_its_crystal_eV": {"r²SCAN": 5.29, "r²SCAN+rVV10": 5.11, "PBEsol": 6.09}, "mean_from_the_free_atom_eV": {"r²SCAN": 0.7, "r²SCAN+rVV10": 0.26, "PBEsol": 0.63, "HSE06": 0.73, "DD-PBE0": 0.28}, "r²SCAN_lowest_sites": {"cell 1": {"from_its_crystal_eV": 5.29, "charge_correction_in_that_eV": 1.77, "film's_bonds_changed": "none", "neighbours_Å": "O 1.95, O 2.10, O 2.14, O 2.17, O 2.21, O 2.22", "guest's_Bader_charge_e": 1.36, "cell's_moment_μB": 2.0, "guest's_Hirshfeld_moment_μB": 1.71, "lowest_empty_level": {"over_the_film's_valence_edge_eV": -0.21, "share_on_the_guest": 0.85}}, "cell 2": {"charge_correction_in_that_eV": 1.76, "film's_bonds_changed": "none", "neighbours_Å": "O 1.96, O 2.00, O 2.06, O 2.06, O 2.17", "guest's_Bader_charge_e": 1.32, "cell's_moment_μB": 2.0, "guest's_Hirshfeld_moment_μB": 1.68, "lowest_empty_level": {"over_the_film's_valence_edge_eV": -0.48, "share_on_the_guest": 0.85}}, "cell 3": {"charge_correction_in_that_eV": 1.69, "film's_bonds_changed": "none", "guest's_Bader_charge_e": 1.32, "cell's_moment_μB": 2.0, "guest's_Hirshfeld_moment_μB": 1.69, "lowest_empty_level": {"over_the_film's_valence_edge_eV": -0.46, "share_on_the_guest": 0.84}}}}}, "charges_with_no_value": {"+3": "In r²SCAN a hole lies in the film, or in a new bond between its anions, in most or all of the cells."}, "run_times": ["the guest's starting places, by geometry alone, 3 runs: 14 s each on 4 vCPUs (AMD EPYC).", "relaxations with a learned potential, and not DFT, 30 runs (129 atoms): 5 to 29 s each on one shared H100.", "relaxations at each charge, in r²SCAN at the searches' cutoff, in our DFT code, 3 runs (129 atoms): 263 to 293 s each on one H100.", "single points in r²SCAN, then r²SCAN+rVV10, then PBEsol, with the search for lower states, in our DFT code, 15 runs (128 to 129 atoms): 62 to 616 s each on 8 vCPUs (AMD EPYC, AMD EPYC 9755, Intel Xeon).", "single points in HSE06, then DD-PBE0, with the search for lower states, in our DFT code, 3 runs (128 atoms): 14 to 16 s each on one H200.", "single points in HSE06, then DD-PBE0, with the search for lower states, in our DFT code, 12 runs (129 atoms): 29 to 63 s each on one H100.", "relaxations of the film with the guest taken out, in r²SCAN at the searches' cutoff, in our DFT code, 3 runs (128 atoms): 224 to 348 s each on 4 vCPUs (AMD EPYC 9755).", "the free atom in r²SCAN, in our DFT code (1 atoms): 366 s on 8 vCPUs (AMD EPYC).", "the free atom in r²SCAN+rVV10, in our DFT code (1 atoms): 402 s on 8 vCPUs (AMD EPYC).", "the free atom in PBEsol, in our DFT code (1 atoms): 344 s on 8 vCPUs (AMD EPYC).", "the free atom in HSE06, in our DFT code (1 atoms): 171 s on 8 vCPUs (AMD EPYC).", "the free atom in DD-PBE0, in our DFT code (1 atoms): 153 s on 8 vCPUs (AMD EPYC).", "the guest's own crystal, relaxed in r²SCAN, in our DFT code (1 atoms): 9 s on 8 vCPUs (AMD EPYC).", "the guest's own crystal, relaxed in r²SCAN+rVV10, in our DFT code (1 atoms): 8 s on 8 vCPUs (AMD EPYC).", "the guest's own crystal, relaxed in PBEsol, in our DFT code (1 atoms): 8 s on 8 vCPUs (AMD EPYC)."]}